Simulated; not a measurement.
{"formula": "HfTiN", "space_group": "P3m1", "property": "relaxed structure and formation energy", "method": {"name": "r²SCAN", "program": "dft", "known_error": "On compounds other than oxides and halides in our tests, it missed measured formation enthalpies by 0.06 eV per atom and volumes by 1.6% on average. Its competing phases and elements may have used any of our builds. Put on one zero, their energies agreed within 0.13 meV per atom in nine of ten, but about one magnetic run in fifty ended in another state."}, "notes": ["A learned potential took the relaxation's first steps, and DFT finished it. No distortion of lower symmetry was looked for, except any that an order of spins or orbitals brings, so the crystal may be unstable against one.", "The values with spin–orbit coupling rest on a further run, with no atom moved and the spins started along c. All the others leave it out.", "The hull is built from a list of measured and predicted phases of these elements, in the same method. Most of those were relaxed by a learned potential and then loosely by DFT, which in a few left the potential's cell as it was.", "In our tests the cohesive energies of 22 transition metals missed by 0.4 eV per atom on average, and a compound carries its elements' errors in proportion.", "The states at the Fermi level are averaged over about 0.1 eV.", "The formation energy is relative to hcp Hf, ω-Ti (lower in r²SCAN than its usual form) and N₂ molecules."], "caution": "Some of these results are doubtful; see the notes after them.", "structure": {"cell": {"a": 3.122, "c": 4.969}, "sites": [["Hf", "1a", 0, 0, 0], ["Ti", "1b", "1/3", "2/3", 0.4912], ["N", "1c", "2/3", "1/3", 0.2644]], "relaxed_in": "r²SCAN", "before_relaxation": {"source": "a calculated one from the Alexandria database", "space_group": "P3m1", "cell": {"a": 3.137, "c": 4.982}, "sites": [["Hf", "1a", 0, 0, 0], ["Ti", "1b", "1/3", "2/3", 0.4892], ["N", "1c", "2/3", "1/3", 0.2626]]}}, "values": {"formation_energy_eV_per_atom": -1.348, "energy_above_hull_meV_per_atom": 65, "cohesive_energy_eV_per_atom": 6.63, "band_gap_eV": 0.0, "states_at_fermi_level_per_eV_per_atom": 0.84, "unenhanced_sommerfeld_coefficient_mJ_per_K2_per_mol_of_atoms": 1.99, "density_g_per_cm3": 9.52, "volume_Å3_per_atom": 13.98, "magnetic_order": "ferromagnetic", "kind_of_order_is_decided_in_this_method": false, "net_moment_μB_per_formula_unit": 0.25, "formation_energy_with_spin_orbit_eV_per_atom": -1.35, "band_gap_with_spin_orbit_eV": 0.0, "states_at_fermi_level_with_spin_orbit_per_eV_per_atom": 0.86, "dimensions_of_bonding": 3, "is_polar": true, "nearest_neighbours_Å": {"Ti–N": 2.13, "Hf–N": 2.23}, "neighbours": {"Hf": "3 N at 2.23 Å, 6 Ti (3 at 3.03 and 3 at 3.10 Å) and 6 Hf at 3.12 Å", "Ti": "3 N at 2.13 Å, 6 Hf (3 at 3.03 and 3 at 3.10 Å) and 6 Ti at 3.12 Å", "N": "3 Ti at 2.13 Å and 3 Hf at 2.23 Å [NTi₃Hf₃ octahedron, angles 88 to 95°]"}, "lowest_mixture_of_other_formulas": [{"formula": "HfTi2N2", "space_group": "Immm", "share_of_atoms": 0.417, "formation_energy_eV_per_atom": -1.675, "structure_is_from": "Alexandria"}, {"formula": "Hf3N", "space_group": "P6_322", "share_of_atoms": 0.333, "formation_energy_eV_per_atom": -1.051, "structure_is_from": "Alexandria"}, {"formula": "Ti2N", "space_group": "P4_2/mnm", "share_of_atoms": 0.25, "formation_energy_eV_per_atom": -1.458, "structure_is_from": "the Materials Project"}], "energy_above_that_mixture_meV_per_atom": 65}, "notes_on_the_results": {"notes": ["Through its 3 N, Hf shares edges with 3 Ti, and corners with 6 Hf (Hf–N–Hf 89°) and 3 Ti. Through its 3 N, Ti shares edges with 3 Hf, and corners with 3 Hf and 6 Ti (Ti–N–Ti 95°).", "Another structure of this formula, one from OQMD in space group Cmmm, lies 46 meV per atom below the crystal. That structure has a formation energy of −1.394 eV per atom and 13.8 Å³ per atom, and is listed with 6 atoms in its primitive cell. On its own mesh of k-points, that structure's gap is zero in r²SCAN.", "The magnetic order is undecided, since the lowest states are too close to rank with confidence. DFT often gives a metal weak moments that the real one lacks, so this one's may not be real."]}, "run_times": {"relaxation_and_ground_state": ["The learned potential PET-MAD, first guess at the structure, which DFT may not use (3 atoms): 12 s on 4 vCPUs (AMD EPYC).", "r²SCAN single point, 11 runs: from 7 s (3 atoms, 847 k-points, light settings) to 21 s (6 atoms, 486 k-points, spin-polarised, light settings) on 4 vCPUs (AMD EPYC), summing to 2.3 min.", "r²SCAN relaxation, 2 runs (3 atoms, 1,125 k-points): 15 s (4 steps) and 34 s (spin-polarised, 6 steps) on 4 vCPUs (AMD EPYC).", "r²SCAN relaxation, 2 runs (3 atoms, 6,048 k-points, 5 steps): 14 s and 37 s (spin-polarised) on 16 vCPUs (AMD EPYC).", "r²SCAN single point with band energies (3 atoms, 6,048 k-points, bands at 540 k-points, spin-polarised): 22 s on 16 vCPUs (AMD EPYC).", "r²SCAN single point with density of states (3 atoms, 3,600 k-points, spin-polarised): 37 s on 4 vCPUs (AMD EPYC).", "r²SCAN+SOC single point with density of states (3 atoms, 3,600 k-points): 31 s on 16 vCPUs (AMD EPYC).", "Together these used 43 vCPU-minutes."]}}